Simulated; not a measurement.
{"material": "amorphous SiO₂/largely crystalline HfO₂ with an oxide layer of 50% C and 50% Gd", "family": "dipole layers between amorphous silica and largely crystalline hafnia", "design": {"dopant": "Gd", "codopant": "C", "share": 50}, "added_cations_1e14_per_cm2": {"C": 3.63, "Gd": 3.63}, "method": "Learned potentials made this structure. NEP89 quenched the two films, and PET-MAD relaxed them, and then, with every mass set to 25 u, melted the middle of the stack at 5000 K, held it at 3200 K for 4.5 ps, cooled it to 1400 K in 9 ps and then to 100 K, and relaxed it. r²SCAN in VASP at 420 eV (PAW, Γ point, dipole correction) then relaxed it for up to 12 steps, towards 0.12 eV/Å. Atoms tagged 0 stayed where the potentials put them, and those tagged 2 moved as one body. A threshold shift is the vacuum step of a blank, which is the same stack with a layer of HfO₂, less this stack's. The learned potential is poor for open 4f shells, so it melted Y in place of Gd, and only the DFT relaxation tells the two apart. There Gd is trivalent, with its 4f electrons held in the core, so their levels are left out of the gap. In trials with C alone, no chain of bonds joined the silica to the hafnia in 12 of 16 cells. The shift of such a cell is that of two separate faces with the oxide between them, and not of a bonded gate stack. About half of the carbon was free CO₂. Our DFT code has no PAW file of Eu, Gd or Yb with 4f in the core, so VASP calculated these cells. The undoped ones are our DFT code's.", "check_against_measurements": "This method missed its check: for six elements, differences between mean shifts were 0.32 V off, where 0.25 was allowed and predicting no change gives 0.44. That supports a large change's direction, and not its size. The other quantities are unchecked. No measured shift was compared for C. Measured with Gd alone, in other stacks: about −0.35 V from a cap of unknown dose, though +0.11 V without the gate's silicon overlayer (Caraveo-Frescas et al., Applied Physics Letters, 2012).", "limits": "There is no silicon channel, gate metal or fixed charge, and the layer was put at the interface by hand. The potentials have no explicit long-range electrostatics. PET-MAD's energies favour large dipoles more than r²SCAN's do, so it probably exaggerates differences between layers. The slab's free faces can set its gap. The melt's height is fixed by an assumed volume for each oxide, which the added thickness mostly repeats.", "note": "This is one small glass. Its step scatters from glass to glass by 0.6 to 1.2 V, depending on the layer, so only the mean of many is a prediction. A state's shares are of its weight inside VASP's PAW spheres, and another division would give other shares.", "zero_of_the_shifts": "The blank only adds HfO₂ to HfO₂, which should shift nothing, yet its vacuum step lies 0.26 ± 0.05 V from that of the stack with no layer, for an unknown cause. So the zero of these shifts is unsure by about that much, and those from the blank were mostly more negative than the measured ones.", "threshold_shift_of_all_cells_V": {"mean": -0.53, "standard_error": 0.09, "cells": 125, "mean_from_the_stack_with_no_layer": -0.276}, "r2SCAN": {"vacuum_step_hafnia_less_silica_eV": -1.424, "slab_gap_eV": 4.345, "highest_filled_state_shares": {"Si": 0.0, "O": 0.91, "Hf": 0.02, "Gd": 0.07, "C": 0.0}, "lowest_empty_state_shares": {"Si": 0.0, "O": 0.15, "Hf": 0.85, "Gd": 0.0, "C": 0.0}, "threshold_shift_V": -0.408, "largest_force_left_eV_per_angstrom": 0.466, "dopants": {"C": {"effective_coordination_number": 2.49, "oxygen_bond_angstrom": 1.228, "share_of_its_oxygens_on_Si": 0.0, "share_of_its_oxygens_on_Hf": 0.3}, "Gd": {"effective_coordination_number": 5.44, "oxygen_bond_angstrom": 2.281, "share_of_its_oxygens_on_Si": 0.26, "share_of_its_oxygens_on_Hf": 0.58}}, "Si_O_Si_bridges": 45, "oxygens_on_one_Si": 6, "O_O_bonds": 0}, "structure_from_the_learned_potentials": {"cell_angstrom": [10.5, 10.5, 30.0], "elements": "Si O O O O Si O Si O O O O O O O O Si O O O O Si Si O Si Si Si Si O O O O O O O O O Si O O O Si Si O O O Si O Si Si Si Si O O Si O O O O O O O Si Si O O Si Si O Si O O Hf O O O Hf O O Hf O Hf Hf Hf O O O Hf Hf Hf O O O O O O O O O O O Hf O Hf Hf O O O Hf Hf O Hf O Hf O O O O O Hf Hf O O O O O Hf O O O O Hf Hf O Hf O O O O O O O Hf Hf Gd O C O Gd O O O O O O Gd C O Gd C O O O O O C", "tags": "1111100110011010000000000111011101111111110010011001101101101011000000012121111111212112121212121221222211211111112122222122211122122111222212221111111111111111111111", "positions_angstrom": [[3.049, 7.294, 12.181], [5.762, 4.054, 11.452], [6.423, 2.649, 13.562], [1.722, 6.289, 12.416], [4.075, 0.041, 10.406], [8.188, 0.898, 6.861], [1.486, 5.811, 5.212], [2.665, 10.296, 11.12], [3.63, 6.248, 11.035], [5.612, 6.841, 7.208], [10.018, 4.666, 8.471], [8.14, 3.562, 10.109], [9.809, 2.806, 11.926], [2.063, 1.444, 7.832], [8.873, 9.202, 10.397], [3.98, 1.221, 5.883], [5.26, 0.381, 6.454], [0.76, 6.857, 7.527], [5.217, 0.581, 8.054], [10.128, 4.132, 5.965], [8.543, 2.496, 7.187], [6.962, 6.324, 8.007], [1.515, 7.2, 6.121], [6.756, 0.891, 6.049], [4.861, 9.972, 9.162], [2.237, 5.327, 11.17], [9.155, 2.334, 10.5], [8.118, 8.629, 13.878], [9.312, 0.175, 5.886], [2.588, 1.032, 12.135], [7.82, 5.584, 11.896], [2.19, 3.729, 11.436], [3.102, 7.544, 6.335], [6.906, 7.424, 13.937], [5.389, 5.054, 13.965], [2.571, 8.847, 11.842], [6.271, 9.403, 9.762], [10.173, 1.839, 13.212], [1.522, 10.347, 10.009], [10.309, 1.715, 9.428], [6.627, 5.57, 9.431], [5.364, 3.716, 13.027], [1.259, 4.335, 5.925], [4.125, 8.691, 8.469], [1.431, 5.659, 9.835], [7.865, 5.227, 7.141], [2.407, 1.551, 6.201], [7.711, 9.631, 12.681], [8.052, 6.249, 13.342], [0.943, 5.465, 8.348], [9.067, 4.085, 7.22], [7.767, 9.16, 9.182], [8.383, 9.377, 15.222], [0.387, 9.993, 7.751], [8.735, 10.289, 11.621], [9.266, 1.907, 14.564], [1.448, 0.438, 5.506], [8.155, 1.108, 10.881], [3.855, 3.07, 13.222], [7.754, 7.709, 8.44], [10.041, 0.314, 12.51], [8.077, 10.421, 8.206], [7.078, 4.674, 10.716], [2.458, 2.588, 12.597], [0.643, 8.482, 5.568], [5.111, 9.277, 6.129], [0.287, 9.986, 6.128], [4.492, 8.036, 7.013], [2.027, 2.975, 5.468], [0.948, 0.635, 8.752], [1.867, 4.512, 7.428], [1.174, 2.422, 13.595], [8.56, 9.683, 23.25], [10.01, 7.377, 16.634], [4.679, 9.676, 24.736], [6.692, 0.805, 20.278], [10.233, 7.677, 20.683], [8.238, 4.491, 19.16], [5.706, 1.824, 16.268], [2.435, 4.378, 20.41], [9.179, 7.446, 13.346], [7.379, 6.442, 19.163], [0.725, 0.921, 24.347], [4.635, 7.542, 20.597], [7.445, 0.934, 22.967], [1.579, 0.628, 20.016], [5.78, 4.534, 16.596], [5.977, 0.929, 24.36], [9.654, 4.471, 20.67], [3.317, 6.167, 23.256], [6.374, 8.449, 19.772], [1.87, 9.669, 24.774], [8.701, 2.653, 21.064], [4.68, 6.17, 24.738], [1.924, 6.713, 15.39], [1.872, 6.166, 24.774], [3.273, 6.108, 21.148], [7.125, 6.182, 24.788], [1.875, 2.668, 24.774], [8.66, 6.218, 21.141], [4.73, 4.426, 22.772], [0.728, 7.92, 24.351], [4.726, 0.924, 22.775], [0.727, 4.419, 24.35], [7.612, 2.469, 19.124], [8.903, 7.908, 19.198], [4.682, 2.678, 24.729], [4.661, 7.656, 15.962], [10.396, 1.196, 20.689], [7.89, 9.76, 19.584], [4.27, 0.291, 18.722], [4.691, 1.078, 20.499], [3.483, 2.69, 21.08], [2.556, 9.647, 19.147], [9.972, 0.933, 22.763], [7.383, 10.051, 17.704], [9.977, 7.928, 22.767], [4.73, 7.919, 22.778], [9.93, 9.683, 24.721], [5.976, 4.429, 24.362], [8.563, 6.182, 23.256], [3.109, 4.237, 18.598], [7.448, 7.931, 22.97], [7.125, 2.68, 24.782], [7.122, 9.68, 24.779], [9.288, 9.695, 21.117], [4.528, 3.361, 17.529], [0.015, 5.176, 17.146], [2.199, 0.919, 22.959], [9.931, 6.177, 24.729], [1.294, 8.367, 19.886], [8.561, 2.683, 23.251], [3.316, 9.67, 23.257], [3.761, 9.698, 21.042], [5.976, 6.258, 15.493], [5.592, 2.742, 19.068], [9.974, 4.431, 22.766], [2.203, 7.918, 22.966], [7.447, 4.436, 22.972], [2.199, 4.418, 22.961], [3.884, 8.046, 18.864], [9.933, 2.679, 24.723], [5.978, 7.926, 24.365], [3.315, 2.671, 23.252], [9.008, 0.458, 16.504], [5.768, 5.993, 20.101], [4.608, 1.203, 16.074], [2.922, 4.658, 15.728], [3.264, 8.89, 14.849], [0.716, 3.138, 20.47], [4.615, 10.487, 15.663], [1.192, 9.883, 15.255], [0.535, 10.398, 17.343], [6.818, 6.948, 17.32], [3.533, 1.835, 16.401], [7.477, 3.225, 15.255], [10.256, 6.279, 16.888], [9.157, 0.958, 19.116], [5.476, 8.948, 17.565], [1.336, 9.879, 16.509], [3.951, 7.507, 13.45], [8.095, 2.389, 17.216], [0.674, 5.746, 20.362], [2.402, 9.292, 17.012], [8.03, 5.293, 14.652], [2.432, 5.683, 15.552]]}, "structure_after_r2SCAN": {"cell_angstrom": [10.5, 10.5, 30.0], "elements": "Si O O O O Si O Si O O O O O O O O Si O O O O Si Si O Si Si Si Si O O O O O O O O O Si O O O Si Si O O O Si O Si Si Si Si O O Si O O O O O O O Si Si O O Si Si O Si O O Hf O O O Hf O O Hf O Hf Hf Hf O O O Hf Hf Hf O O O O O O O O O O O Hf O Hf Hf O O O Hf Hf O Hf O Hf O O O O O Hf Hf O O O O O Hf O O O O Hf Hf O Hf O O O O O O O Hf Hf Gd O C O Gd O O O O O O Gd C O Gd C O O O O O C", "tags": "1111100110011010000000000111011101111111110010011001101101101011000000012121111111212112121212121221222211211111112122222122211122122111222212221111111111111111111111", "positions_angstrom": [[3.311, 7.307, 12.001], [5.963, 4.029, 11.592], [6.69, 2.547, 13.705], [2.08, 6.23, 12.402], [4.105, 0.095, 10.38], [8.188, 0.898, 6.861], [1.486, 5.811, 5.212], [2.715, 10.271, 11.1], [3.778, 6.277, 10.777], [5.612, 6.841, 7.208], [10.018, 4.666, 8.471], [8.165, 3.47, 10.066], [9.919, 2.744, 11.872], [2.063, 1.444, 7.832], [8.928, 9.153, 10.326], [3.98, 1.221, 5.883], [5.26, 0.381, 6.454], [0.76, 6.857, 7.527], [5.217, 0.581, 8.054], [10.128, 4.132, 5.965], [8.543, 2.496, 7.187], [6.962, 6.324, 8.007], [1.515, 7.2, 6.121], [6.756, 0.891, 6.049], [4.861, 9.972, 9.162], [2.448, 5.315, 11.073], [9.184, 2.272, 10.481], [8.449, 8.428, 13.828], [9.312, 0.175, 5.886], [2.72, 0.993, 12.14], [8.056, 5.543, 11.746], [2.533, 3.713, 11.348], [3.102, 7.544, 6.335], [7.295, 7.182, 13.933], [5.639, 4.922, 14.146], [2.652, 8.763, 11.641], [6.278, 9.397, 9.765], [10.496, 1.725, 13.027], [1.55, 10.399, 10.016], [10.295, 1.693, 9.381], [6.661, 5.526, 9.425], [5.629, 3.612, 13.164], [1.259, 4.335, 5.925], [4.125, 8.691, 8.469], [1.474, 5.581, 9.838], [7.865, 5.227, 7.141], [2.407, 1.551, 6.201], [8.012, 9.51, 12.719], [8.411, 6.091, 13.202], [0.943, 5.465, 8.348], [9.067, 4.085, 7.22], [7.767, 9.157, 9.168], [8.726, 9.113, 15.207], [0.387, 9.993, 7.751], [8.911, 10.203, 11.572], [9.737, 1.556, 14.449], [1.448, 0.438, 5.506], [8.232, 1.037, 10.954], [4.106, 2.985, 13.239], [7.754, 7.709, 8.44], [10.329, 0.227, 12.282], [8.077, 10.421, 8.206], [7.174, 4.63, 10.685], [2.736, 2.575, 12.52], [0.643, 8.482, 5.568], [5.111, 9.277, 6.129], [0.287, 9.986, 6.128], [4.492, 8.036, 7.013], [2.027, 2.975, 5.468], [0.948, 0.635, 8.752], [1.867, 4.512, 7.428], [1.394, 2.489, 13.45], [9.955, 9.217, 23.292], [10.709, 7.315, 16.05], [6.074, 9.21, 24.778], [7.981, 0.332, 20.328], [11.517, 7.222, 20.712], [9.522, 4.06, 19.207], [6.745, 1.256, 16.395], [3.69, 3.932, 20.559], [9.522, 7.302, 13.197], [8.668, 6.03, 19.106], [2.12, 0.455, 24.389], [6.005, 7.074, 20.637], [8.84, 0.468, 23.009], [2.783, 0.174, 19.945], [6.57, 4.048, 16.638], [7.372, 0.463, 24.403], [10.935, 4.028, 20.715], [4.712, 5.701, 23.298], [7.718, 7.985, 19.789], [3.265, 9.203, 24.816], [10.001, 2.236, 21.148], [6.074, 5.704, 24.78], [2.86, 6.237, 15.417], [3.267, 5.7, 24.817], [4.64, 5.642, 21.197], [8.52, 5.716, 24.83], [3.27, 2.202, 24.816], [9.983, 5.774, 21.189], [6.124, 3.96, 22.815], [2.122, 7.454, 24.394], [6.12, 0.458, 22.817], [2.122, 3.953, 24.392], [8.855, 2.057, 19.176], [10.226, 7.45, 19.173], [6.077, 2.212, 24.772], [5.52, 7.257, 16.082], [11.654, 0.769, 20.722], [9.206, 9.324, 19.608], [5.502, -0.088, 18.777], [6.024, 0.646, 20.568], [4.787, 2.23, 21.156], [3.871, 9.168, 19.313], [11.367, 0.467, 22.805], [8.61, 9.647, 17.788], [11.372, 7.462, 22.81], [6.125, 7.453, 22.82], [11.325, 9.217, 24.763], [7.371, 3.963, 24.405], [9.958, 5.716, 23.298], [4.268, 3.75, 18.725], [8.842, 7.465, 23.012], [8.52, 2.214, 24.825], [8.517, 9.214, 24.822], [10.593, 9.23, 21.146], [5.599, 2.749, 17.722], [0.245, 5.035, 16.55], [3.594, 0.453, 23.001], [11.326, 5.711, 24.771], [2.674, 7.903, 20.147], [9.956, 2.217, 23.294], [4.71, 9.204, 23.299], [5.093, 9.265, 21.11], [6.715, 5.812, 15.592], [6.833, 2.294, 19.196], [11.369, 3.965, 22.809], [3.598, 7.452, 23.008], [8.842, 3.97, 23.014], [3.594, 3.952, 23.003], [5.211, 7.615, 18.928], [11.328, 2.213, 24.765], [7.373, 7.46, 24.407], [4.71, 2.205, 23.294], [9.915, 0.087, 16.324], [7.122, 5.545, 20.121], [5.601, 0.713, 16.13], [3.38, 4.001, 15.875], [4.097, 8.46, 14.996], [1.994, 2.681, 20.561], [5.576, 10.014, 15.681], [2.072, 9.496, 15.44], [1.223, 9.826, 17.477], [7.887, 6.469, 17.306], [4.55, 1.387, 16.436], [8.128, 2.844, 15.264], [10.709, 6.18, 16.296], [10.348, 0.612, 19.216], [6.694, 8.586, 17.536], [2.157, 9.44, 16.724], [4.412, 7.595, 13.098], [9.102, 2.006, 17.239], [1.971, 5.287, 20.42], [3.265, 8.951, 17.253], [8.453, 5.013, 14.431], [3.141, 5.113, 15.634]]}, "run_times": ["melt and quench of 2 cells with the learned potential PET-MAD, 64 runs (166 atoms): 3,452 to 7,091 s each on 4 vCPUs (AMD EPYC).", "r²SCAN relaxation in VASP, 126 runs (166 atoms): 1,033 to 8,499 s each on 16 vCPUs (AMD EPYC, Intel Xeon).", "HSE06 single point in VASP, 4 runs (166 atoms): 1,476 to 3,916 s each on 16 vCPUs (AMD EPYC)."]}